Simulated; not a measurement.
{"formula": "TiNbO4", "space_group": "P2_1/c", "property": "Bader charges", "method": {"name": "r²SCAN+U (U = 1.4 eV on Ti), with Bader's analysis of the density", "program": "our DFT code", "known_error": "In our tests on over 100 crystals, our DFT code's and VASP's mean charges of an element differed by 0.01 e in the median, and by about 0.3 e at most, in perchlorates, where our DFT code's match a calculation with all the electrons."}, "notes": ["A Bader charge is not an oxidation state: in a salt it's usually smaller, and in an alloy it also counts how the atoms share the space.", "Our own script averages the atoms' charges, and gives any maximum of the density on a bond between two like atoms of a non-metal or metalloid to those atoms.", "The remaining notes are on the crystal's structure and ground state.", "r²SCAN+U can choose the wrong magnetic order, or give one to a crystal that really has none.", "A U can give moments to a compound with one d electron that really has none, as it does the metal SrVO₃, and VO₂, whose ions really pair."], "caution": "The crystal's structure or ground state is in some doubt; see the notes after the results.", "structure": {"cell": {"a": 5.616, "b": 4.728, "c": 5.652, "beta": 114.12}, "sites": [["Ti", "2a", 0, 0, 0], ["Nb", "2d", 0.5, 0, 0.5], ["O", "4e", 0.162, 0.1981, 0.3648], ["O", "4e", 0.3574, 0.7073, 0.665]], "relaxed_in": "r²SCAN+U (U = 1.4 eV on Ti)", "starting_structure": "a calculated one from the Alexandria database"}, "values": {"mean_charges_e": {"Ti": 2.12, "Nb": 2.9, "O": -1.26}, "mean_basin_volumes_Å3": {"Ti": 8.2, "Nb": 8.9, "O": 12.8}}, "ground_state": {"method": "r²SCAN+U", "program": "our DFT code", "energy_above_hull_meV_per_atom": 6, "magnetic_order": "antiferromagnetic"}, "notes_on_the_results": {"notes": ["The remaining notes are on the crystal's structure and ground state.", "The crystal lies 6 meV per atom above another structure of this formula, one from Alexandria in space group C2/m."]}, "run_times": {"this_property": ["Our DFT code, r²SCAN+U single point with Bader charges (24 atoms, 128 k-points, spin-polarised): 50 s on 16 vCPUs (AMD EPYC)."]}}